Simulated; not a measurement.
{"formula": "Mo4InAlC2", "space_group": "P-6m2", "property": "electric field gradients and quadrupole couplings", "method": {"name": "r²SCAN", "program": "dft", "known_error": "In our tests on 74 crystals, 83 quadrupole couplings of various elements lay typically 10% from the measured ones, and within 25% four times in five, though small ones can be far off."}, "notes": ["The gradients are for atoms at rest. Vzz is the tensor's principal value of largest size. A coupling is the size of eQVzz/h, for the isotope's tabulated quadrupole moment Q (Stone, IAEA, INDC(NDS)-0833, 2021). A site's number counts its element's sites in the structure's order.", "Spin–orbit coupling is left out, which can move the gradients at and beside In. In our tests it moved some heavy elements' by next to nothing, and Bi's in Bi₂Se₃ by over half."], "caution": "Some of these results are doubtful; see the notes after them.", "values": {"sites": {"Mo1": {"Vzz_1e21_V_per_m2": 0.74, "asymmetry": 0.0, "isotope": "95Mo", "quadrupole_coupling_size_MHz": 0.395, "highest_NQR_line_MHz": 0.118}, "Mo2": {"Vzz_1e21_V_per_m2": 1.9, "asymmetry": 0.0, "isotope": "95Mo", "quadrupole_coupling_size_MHz": 1.01, "highest_NQR_line_MHz": 0.304}, "In": {"Vzz_1e21_V_per_m2": -20.3, "asymmetry": 0.0, "isotope": "115In", "quadrupole_coupling_size_MHz": 379, "highest_NQR_line_MHz": 63.1}, "Al": {"Vzz_1e21_V_per_m2": -3.96, "asymmetry": 0.0, "Vzz_axis": "along c", "isotope": "27Al", "quadrupole_coupling_size_MHz": 14.0, "highest_NQR_line_MHz": 4.21}, "C": {"Vzz_1e21_V_per_m2": -0.01}}}, "structure": {"cell": {"a": 3.058, "c": 13.705}, "sites": [["Mo", "2g", 0, 0, 0.3446], ["Mo", "2h", "1/3", "2/3", 0.1741], ["In", "1a", 0, 0, 0], ["Al", "1d", "1/3", "2/3", 0.5], ["C", "2i", "2/3", "1/3", 0.2584]], "relaxed_in": "r²SCAN", "starting_structure": "a calculated one from the Open Quantum Materials Database"}, "ground_state": {"method": "r²SCAN", "program": "dft", "energy_above_hull_meV_per_atom": 96, "magnetic_order": "none"}, "notes_on_the_results": {"notes": ["By Löwdin's projections, Al's p orbital along the axis of Vzz holds 0.93 electrons, and the two across it 0.65 each on average. These counts move charge from anions to cations, so they compare only between sites with like neighbours, and to about 0.03 electron. In our tests such counts followed large changes of a gradient, but not always those of about 10%.", "At Mo1, Mo2, In and C, a coarser mesh of k-points may change the gradient by up to a quarter, or by 0.04 × 10²¹ V/m² where it is small.", "At C the asymmetry comes out as 0.00. Only Vzz is given as a value, and it shows only that the gradient is near zero, since in a metal so small a one may be mostly the k-mesh's noise."]}, "run_times": {"this_property": ["r²SCAN single point with electric field gradients (8 atoms, 4,374 k-points): 17 s on 16 vCPUs (Intel Xeon).", "r²SCAN single point with electric field gradients (8 atoms, 2,205 k-points): 40 s on 4 vCPUs (Intel Xeon).", "r²SCAN single point (8 atoms, 1,024 k-points): 37 s on 4 vCPUs (Intel Xeon).", "Together these used 9.7 vCPU-minutes."]}}